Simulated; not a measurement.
{"step": "HF* → F* + H*", "face": "β-Mo₂N(001)", "about": "Part of a network of reactions for the thermal atomic layer deposition of Mo2N on itself. The slab was cut from the crystal at rev-vdW-DF2's lattice (a = 4.244, c = 7.987 Å), and is 10.3 Å thick, with its lowest 67% of atoms held and Mo and N outermost. In rev-vdW-DF2 it had the lowest surface energy of 12 endings with the film's own formula, of 8 low-index faces that aren't polar, each in its smallest cell. In rev-vdW-DF2's tests of this slab with Cl, CO and an adatom, a finer k-mesh than the energies' moved an energy of adsorption by up to 0.03 eV (1.3%), a wider cell (where the site was the same) by 0.01 eV (0.4%), and more held layers by 0.01 eV (0.6%), where the percentages are of those energies' mean size. In rev-vdW-DF2 3.5% of the bulk crystal's phonon modes are imaginary, down to 125i cm⁻¹, so it may distort, though this slab didn't. By that functional's static energies this ending would take up more N wherever the film is stable, so a lone fragment here binds to a face that would probably be partly covered. Vibrations are taken on a rigid slab, so by the reduced mass the stretch of a bond to one of its N, other than H's, can be a quarter or more too low. The film is taken to be this form of the crystal, though it may grow in another, or be amorphous.", "method": "Plane-wave PAW DFT in our DFT code. rev-vdW-DF2 made the structures and vibrations, from starts that learned potentials proposed, and r²SCAN+rVV10, optB88-vdW and RPBE are single points on those structures. optB88-vdW is close kin to rev-vdW-DF2, so their agreement shows little, and RPBE has no dispersion, so it binds large fragments too weakly. A star marks what is adsorbed. Each fragment is alone in its cell on a clean face, where a film that grows is crowded and rough. Energies are electronic, with no zero-point energy unless they say so. The slab is Mo72N36, with its lowest 72 atoms held, in a cell of 1.08 nm² by 25 Å, with a dipole correction. Its k-mesh is 2×2 shifted for structures and 3×3 shifted for energies, which are extrapolated from a Gaussian smearing of 0.2 eV. Each energy had a search for lower electronic states. rev-vdW-DF2's also tested for a magnet, and the other methods have spin only where it found one. Wavenumbers are with the slab held still, so by the reduced mass the stretch of a bond to one of its atoms is too low, by up to about half where that atom is much the lighter. Reactants and products are each at their lowest found, and apart, from runs that aren't among those timed here. Free molecules and solids were relaxed in rev-vdW-DF2 too, in cells and meshes of their own, and each method has one cutoff for them and the slab. Atoms count as bonded within 1.22 times the sum of their covalent radii plus 0.1 Å, and hollows of different stacking aren't told apart.", "search": "The learned potential PET-MAD began 18 scans and 40 guesses with the bonds half made, and refined the lowest, which it also tried at 24 other places. Another learned potential climbed from 32 copies of the lowest tops. DFT tried 3 of the lowest paths, and a lower one may exist. Moves between sites and conformers are taken to be faster than the step. One calculator jumped between all these structures, which is the likely cause of any warning on its trajectory's energy.", "known_errors": ["Against 15 barriers of small molecules on Ru, Rh, Ir and NiAl, derived from measurements (three are those of functionals that match molecular beams, one of them RPBE), the mean absolute error was 0.41 eV (46% of the mean size) in rev-vdW-DF2, 0.50 (55%) in r²SCAN+rVV10, 0.35 (39%) in optB88-vdW and 0.16 (18%) in RPBE. On average rev-vdW-DF2 put the 7 from the gas 0.56 eV (77%) too low, the 5 splittings on the surface 0.29 eV (31%) too low and the 3 recombinations 0.28 eV (22%) too high. In rev-vdW-DF2, 29 differences between them of over 0.2 eV (0.87 on average) were 58% off, and 86% had the right sign. So rev-vdW-DF2 missed our pass mark (0.2 eV and 25%, with differences under 50% off and 85% right in sign). RPBE met it. Trends between faces are barely tested. No measured case had a halogen, a precursor or a large ligand, or was on Mo or a silicide.", "A random 162 steps were searched again on PET-MAD alone, about three times as hard and from another seed. In rev-vdW-DF2 its top was over 0.1 eV lower (about 14% of a typical barrier) in 24, and that much higher in 11. Only 10 of the lower ones were converged saddles that lead to the products, and those were at most 0.5 eV lower.", "As a test of the program alone, VASP made r²SCAN+rVV10 single points on the same structures for 1099 steps of smaller fragments without spin. Its barriers differed from our DFT code's by a mean 0.004 eV (0.6% of their mean size), and by at most 0.03."], "outcome": "The top is a saddle that was converged on DFT's forces, with a negative curvature along its mode. DFT relaxations from its two sides gave the structures before and after it. Those could stop at 0.05 eV/Å, so either may be a shelf and no true minimum.", "top_above_the_reactants_eV": {"rev-vdW-DF2": 0.06, "r²SCAN+rVV10": 0.06, "optB88-vdW": 0.07, "RPBE": 0.14, "range": "0.08 eV, of values near zero (0.01 eV without RPBE)"}, "top_above_the_free_molecule_eV": {"rev-vdW-DF2": -0.43, "r²SCAN+rVV10": -0.54, "optB88-vdW": -0.42, "RPBE": -0.02, "range": "0.52 eV, 148% of their mean size (0.12 eV without RPBE)", "signs": "too near zero to tell"}, "reaction_energy_eV": {"rev-vdW-DF2": -1.42, "r²SCAN+rVV10": -1.52, "optB88-vdW": -1.44, "RPBE": -1.35, "range": "0.17 eV, 12% of their mean size (0.10 eV without RPBE)", "signs": "agree"}, "rates": {"about": "By transition-state theory, at kT/h over the highest in free energy of the top and the two sides, with no tunnelling, diffusion or count of equivalent paths. Where two fragments meet, a constant is per site, and is to be multiplied by both coverages. The adsorbate's atoms vibrate harmonically on a rigid slab, with imaginary modes and those under 50 cm⁻¹ raised to that, which understates the entropy of what is loosely bound.", "°C": [200, 300, 400], "forward": {"rev-vdW-DF2_zero_point_change_to_the_top_eV": -0.14, "rev-vdW-DF2_prefactor_over_the_top_at_300_°C_per_s": "2.6e+12", "log10_rate_constant_per_s": {"rev-vdW-DF2": [13.0, 13.1, 13.0], "r²SCAN+rVV10": [13.0, 13.1, 13.0], "optB88-vdW": [13.0, 13.0, 12.9], "RPBE": [12.4, 12.4, 12.5], "range": [0.6, 0.7, 0.5], "range_without_RPBE": [0.0, 0.1, 0.1]}}, "backward": {"rev-vdW-DF2_zero_point_change_to_the_top_eV": -0.05, "rev-vdW-DF2_prefactor_over_the_top_at_300_°C_per_s": "1.0e+13", "log10_rate_constant_per_s": {"rev-vdW-DF2": [-2.5, 0.4, 2.4], "r²SCAN+rVV10": [-3.5, -0.4, 1.6], "optB88-vdW": [-2.7, 0.1, 2.1], "RPBE": [-2.3, 0.4, 2.3], "range": [1.2, 0.8, 0.8], "range_without_RPBE": [1.0, 0.8, 0.8]}}, "from_the_gas": {"about": "Of an ideal gas that is trapped at every collision, and then either leaves or takes this step, on 15 sites a nm².", "collisions_per_site_and_s_at_10_Pa": [18000.0, 16000.0, 15000.0], "log10_chance_per_collision": {"rev-vdW-DF2": [0.0, 0.0, 0.0], "r²SCAN+rVV10": [0.0, 0.0, 0.0], "optB88-vdW": [0.0, 0.0, 0.0], "RPBE": [-0.8, -1.0, -1.1], "range": [0.8, 1.0, 1.1], "range_without_RPBE": [0.0, 0.0, 0.0]}}}, "in_rev-vdW-DF2": {"apart": {"HF*": "F to 1 Mo", "F*": "F to 1 Mo", "H*": "H to 4 Mo"}, "along_the_path": {"before": {"eV_against_the_top_on_the_structures_mesh": -0.07, "parting_F1–H2_Å": 0.99, "bonded": "F to 1 Mo"}, "top": {"eV_against_the_top_on_the_structures_mesh": 0.0, "parting_F1–H2_Å": 1.16, "bonded": "F to 1 Mo"}, "after": {"eV_against_the_top_on_the_structures_mesh": -1.41, "parting_F1–H2_Å": 2.92, "bonded": "F to 1 Mo; H to 3 Mo"}}, "at_the_top": {"bonds_to_the_slab_Å": {"F1–Mo(s)": [2.25]}, "own_bonds_Å": {"F1–H2": 1.16}, "bader_charge_e": -0.45, "bader_charges_e": {"F1": -0.71, "H2": 0.27}, "work_function_eV": {"clean": 4.15, "with_it": 4.38}, "d_band_centre_of_the_bonded_atoms_when_clean_eV": -0.35, "largest_move_of_a_slab_atom_Å": 0.1, "wavenumbers_cm-1": "776i 126 158 403 456 748", "structure_Å": "F1 0.00 0.00 1.69; H2 0.68 -0.67 1.02; Mo(s) -0.80 0.81 -0.25"}}, "notes": ["No barrier was sought between the gas and its adsorbed state."], "run_times": ["a search for a fragment's poses with the learned potential PET-MAD (110 atoms): 143 s on 16 vCPUs (AMD EPYC).", "a search for a step's saddles with the learned potential PET-MAD (110 atoms): 1,021 s on 16 vCPUs (Intel Xeon).", "rev-vdW-DF2 search for a saddle and its ends in our DFT code, with the learned potential PET-MAD choosing the steps (110 atoms): 2,323 s on 16 vCPUs (Intel Xeon).", "rev-vdW-DF2 relaxation of a slab in our DFT code (108 atoms): 56 s on 16 vCPUs (AMD EPYC).", "rev-vdW-DF2 single point on a slab in our DFT code, with a search for lower electronic states, 3 runs (108 to 110 atoms): 35 to 1,592 s each on 16 vCPUs (AMD EPYC, Intel Xeon).", "r²SCAN+rVV10 single point on a slab in our DFT code, with a search for lower electronic states, 2 runs (108 to 110 atoms): 289 to 332 s each on 16 vCPUs (Intel Xeon).", "optB88-vdW single point on a slab in our DFT code, with a search for lower electronic states, 2 runs (108 to 110 atoms): 162 to 247 s each on 16 vCPUs (Intel Xeon).", "RPBE single point on a slab in our DFT code, with a search for lower electronic states, 2 runs (108 to 110 atoms): 139 to 180 s each on 16 vCPUs (Intel Xeon).", "searches for saddles and their ends with a learned potential, and not DFT (110 atoms): 14 s on one shared H100.", "rev-vdW-DF2 force constants of an adsorbate by finite differences in our DFT code (110 atoms): 769 s on 16 vCPUs (Intel Xeon)."]}